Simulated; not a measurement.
{"formula": "WMoCo", "space_group": "Fddd", "property": "electric field gradients and quadrupole couplings", "method": {"name": "r²SCAN", "program": "dft", "known_error": "In our tests on 74 crystals, 83 quadrupole couplings of various elements lay typically 10% from the measured ones, and within 25% four times in five, though small ones can be far off."}, "notes": ["The gradients are for atoms at rest. Vzz is the tensor's principal value of largest size. A coupling is the size of eQVzz/h, for the isotope's tabulated quadrupole moment Q (Stone, IAEA, INDC(NDS)-0833, 2021).", "Spin–orbit coupling is left out, which can move the gradients at and beside W. In our tests it moved some heavy elements' by next to nothing, and Bi's in Bi₂Se₃ by over half.", "We haven't compared a gradient at W with measurement, so the known error doesn't cover it.", "The remaining notes are on the crystal's structure and ground state.", "r²SCAN puts the magnetic metals Cr, Fe and Co too low in energy beside many of their compounds, so one that has been made can seem unstable, most of all where that element is among its competing phases."], "caution": "Some of these results are doubtful; see the notes after them.", "structure": {"origin_choice": 2, "cell": {"a": 4.852, "b": 8.286, "c": 16.6}, "sites": [["W", "16f", 0.125, 0.2965, 0.125], ["Mo", "16g", 0.125, 0.125, 0.5468], ["Co", "16g", 0.125, 0.125, 0.0014]], "relaxed_in": "r²SCAN", "starting_structure": "a calculated one from the Alexandria database"}, "values": {"sites": {"W": {"Vzz_1e21_V_per_m2": 16.9, "asymmetry": 0.84}, "Mo": {"Vzz_1e21_V_per_m2": -3.93, "asymmetry": 0.64, "isotope": "95Mo", "quadrupole_coupling_size_MHz": 2.09, "highest_NQR_line_MHz": 0.587}, "Co": {"Vzz_1e21_V_per_m2": 1.4, "asymmetry": 0.69, "Vzz_axis": "towards a neighbouring Co", "isotope": "59Co", "quadrupole_coupling_size_MHz": 14.2, "highest_NQR_line_MHz": 2.89}}}, "ground_state": {"method": "r²SCAN", "program": "dft", "energy_above_hull_meV_per_atom": 119, "magnetic_order": "none"}, "notes_on_the_results": {"notes": ["By Löwdin's projections, Co's d orbitals hold 7.79 electrons, and dxy + dx²−y² − (dxz + dyz)/2 − dz² is +0.07, with z along the axis of Vzz. These counts move charge from anions to cations, so they compare only between sites with like neighbours, and to about 0.03 electron. A positive imbalance makes Vzz more positive, but uneven p orbitals, which aren't counted, often outweigh it.", "At W and Mo, a coarser mesh of k-points may change the gradient by up to a quarter, or by 0.04 × 10²¹ V/m² where it is small.", "Where the asymmetry is near 1, Vzz's sign and axis say little."]}, "run_times": {"this_property": ["r²SCAN single point with electric field gradients (12 atoms, 1,200 k-points): 27 s on 16 vCPUs (Intel Xeon).", "r²SCAN single point with electric field gradients (12 atoms, 480 k-points): 60 s on 4 vCPUs (Intel Xeon).", "r²SCAN single point (12 atoms, 480 k-points): 56 s on 4 vCPUs (Intel Xeon).", "Together these used 15 vCPU-minutes."]}}